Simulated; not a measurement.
{"formula": "CdS2", "space_group": "Pa-3", "property": "point defect", "of": {"defect": "As on S's site"}, "method": {"name": "HSE06 supercell at one k-point, with the atoms held where r²SCAN left them after a search in PBEsol, and corrected for its size", "program": "VASP 6.6.1, with our DFT code for the band gap and the permittivities, and pydefect 0.10.1 for the correction"}, "notes": ["Charges from +1 to −1 were calculated, in a supercell of 48 atoms whose images lie 11.0 Å apart. There, at one mean-value k-point, away from Γ, VASP relaxed ten defect structures with PBEsol, and then, with r²SCAN, the best at each charge that the defect held. A relaxation stops, often at its first step in the second functional, once it is predicted to gain under 4 meV more in the first or 8 meV in the second, and that gain is counted. One that runs out of steps may have up to 50 meV left. The size correction (after Kumagai and Oba) uses a static permittivity of 13.0.", "Only the nearest neighbours are listed, so longer bonds may be left out.", "The remaining notes are on the crystal's structure and ground state.", "The gap in r²SCAN is typically 20 to 30% too narrow, by our tests."], "caution": "Some of these results are doubtful; see the notes after them.", "structure": {"cell": {"a": 6.346}, "sites": [["Cd", "4a", 0, 0, 0], ["S", "8c", 0.4054, 0.4054, 0.4054]], "relaxed_in": "r²SCAN", "starting_structure": "a calculated one from the Materials Project"}, "values": {"host_band_gap_eV": 2.2, "stable_charges": [0, -1], "transition_levels": [{"charges": "0/-1", "above_valence_band_eV": null, "below_conduction_band_eV": null}]}, "ground_state": {"method": "r²SCAN", "program": "our DFT code", "energy_above_hull_meV_per_atom": 51, "magnetic_order": "none"}, "notes_on_the_results": {"notes": ["VASP then ran HSE06 on two of the defect's structures and on the perfect cell, with the atoms held. Those are the states that were stable in r²SCAN or might become so, and the hybrid hasn't tested any other charge. The valence-band top is the perfect cell's highest level, moved by r²SCAN's step from its k-point to the true top, and the gap of 2.2 eV is HSE06's by our DFT code.", "A carrier is widely spread in the hybrid. In so small a cell its exchange with itself and the size correction then make its level too deep, so that isn't settled. In our tests such acceptors came out 0.15 to 0.35 eV deeper than measured.", "As the Fermi level rises through the gap, the defect's charge goes from 0 to −1. (0/−1) isn't settled, and came out 0.50 eV above the valence-band top and 1.70 eV below the conduction-band bottom. No positive state was found to be stable in the gap.", "Counting from the valence-band top, the study from r²SCAN's energies, in the same gap, has (0/−1) not settled.", "At a charge of −1, it has 1 S at 2.27 Å and 3 Cd at 2.63 Å, where S had 1 S at 2.08 Å and 3 Cd at 2.71 Å. At a charge of 0, with one unpaired electron, it has 1 S at 2.25 Å and 3 Cd at 2.66 Å, where S had 1 S at 2.08 Å and 3 Cd at 2.71 Å.", "At a charge of 0 a carrier has a wide orbital, which in so small a cell gains up to 0.13 eV too much by exchange with itself, so it may be bound that much less. At a charge of 0 the structure wasn't relaxed in the hybrid, and may spread the hole too far in so polar a crystal, so its level may be deeper."], "on_the_method": {"known_error": "Only two deep acceptors' levels were checked, which were 0.06 and 0.13 eV deeper than measured."}}, "run_times": {"this_property": ["Our DFT code, r²SCAN single point (12 atoms, 54 k-points): 6 s on 4 vCPUs (Intel Xeon).", "Our DFT code, HSE06 single point with band energies (12 atoms, 54 k-points, bands at 2 k-points): 40 s on 16 vCPUs (AMD EPYC).", "Our DFT code, r²SCAN single point with band energies (12 atoms, 5×5×5 k-mesh, bands at 4 k-points): 6 s on 4 vCPUs (AMD EPYC).", "Our DFT code, r²SCAN DFPT Γ-point phonons, permittivity and Born charges with their ground state (12 atoms, 54 k-points, further k-points of its own for the field's response): 17 s on 16 vCPUs (AMD EPYC).", "pydefect, finite-size charge corrections, 11 runs: 2 to 3 s each on 4 vCPUs (AMD EPYC), summing to 30 s.", "Its runs, timed or not, include those on the perfect crystal, and the semilocal search for the defect's structures."]}}